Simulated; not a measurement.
{"formula": "Mn2Sb3Te", "space_group": "Pm", "property": "surface energy and work function", "of": {"face": "(1 0 0)", "terminations": ["half a plane of Mn, with Sb at 1.21 Å beneath it as cut", "half a plane of Mn, with Te at 1.05 Å beneath it as cut"]}, "method": {"name": "r²SCAN on a slab", "program": "dft", "known_error": "In our r²SCAN tests on four faces of Fe and Ni, work functions were 0.25 to 1.0 eV too low, and Fe's mean surface energy matched measurement; other magnets' are untested."}, "notes": ["The slab was started in the crystal's magnetic order, and no other was tried at the face.", "The surface stress is rough: in our test on one face of a metal, it went from 0.8 to 1.9 N/m with the mesh and the thickness.", "The moments are sizes, for each element's outermost atoms, however deep those lie. Each is within a sphere whose radius is about 0.4 of its atom's shortest bond, so a change in that bond at the face changes the value by that alone.", "The cut leaves half of one plane on each side, and a face that ends in a whole plane can have very different values.", "The cut breaks 9.2 Mn–Sb (2.75 to 2.76 Å), 3.7 Sb–Te (2.90 Å) and 1.8 Mn–Te (2.75 Å) bonds per nm², for the two new faces together.", "The slab's two sides differ, so its energy and stress are their means, and any pair of numbers is in the order of the terminations.", "The slab is bare and stoichiometric. A learned potential (PET-OMat) chose its cut and starting positions, from which r²SCAN relaxed it, with its middle held. A reconstruction may have been missed, and no other thickness was tried.", "The values leave out spin–orbit coupling.", "The remaining notes are on the crystal's structure and ground state.", "r²SCAN can give a metal moments that are too large, or that the real one lacks, and can choose the wrong order.", "r²SCAN's large moments on Mn made several metals' volumes over 5% too large in our tests."], "caution": "Some of these results are doubtful; see the notes after them.", "structure": {"cell": {"a": 5.606, "b": 3.991, "c": 6.818, "beta": 89.47}, "sites": [["Mn", "1a", 0, 0, 0], ["Mn", "1b", 0.4921, 0.5, 0.4935], ["Sb", "1a", 0.1906, 0, 0.6275], ["Sb", "1a", 0.7976, 0, 0.3691], ["Sb", "1b", 0.7086, 0.5, 0.8543], ["Te", "1b", 0.3039, 0.5, 0.1232]], "relaxed_in": "r²SCAN", "starting_structure": "a calculated one from the Open Quantum Materials Database", "slab": {"atoms": 24, "thickness_A": 11.2, "surface_cell": {"a": 3.99, "b": 13.64, "gamma": 90.0}}}, "values": {"mean_surface_energy_J_per_m2": 0.58, "work_function_eV": [4.61, 5.0], "mean_tensile_surface_stress_averaged_over_directions_N_per_m": -0.1, "outer_atoms_move_out_from_slab_middle_A": [{"Mn": -1.99}, {"Mn": -2.02}], "moment_within_spheres_of_topmost_atoms_μB": [{"Mn": 4.02}, {"Mn": 3.91}], "their_moment_within_spheres_in_the_crystal_μB": [{"Mn": 3.73}, {"Mn": 3.73}]}, "ground_state": {"method": "r²SCAN", "program": "dft", "energy_above_hull_meV_per_atom": 105, "magnetic_order": "antiferromagnetic", "kind_of_order_is_decided_in_this_method": false}, "notes_on_the_results": {"notes": ["Relaxing forms new Mn–Sb bonds of 2.74 Å in place of severed ones.", "It moves Mn atoms by up to 2.2 Å, so the values are of a face that has rearranged, and may no longer end as it was cut.", "The remaining notes are on the crystal's structure and ground state.", "The magnetic order is undecided, since the lowest states are too close to rank with confidence."]}, "run_times": {"this_property": ["The learned potential PET-OMat, first guess at the structure, which DFT may not use (12 atoms): 10 s on 4 vCPUs (AMD EPYC).", "The learned potential PET-OMat, screening and relaxations of candidate slabs, 4 runs (at most 96 atoms): from 49 s (1 face) to 5.0 min (13 faces) on 16 vCPUs (AMD EPYC), summing to 8.9 min.", "r²SCAN relaxation in a fixed cell, 4 runs (spin-polarised, cell with vacuum): from 2.0 min (24 atoms, 40 k-points, 6 steps) to 8.6 min (36 atoms, 30 k-points, 8 steps) on 16 vCPUs, summing to 17 min.", "r²SCAN single point, 7 runs (spin-polarised): from 44 s (24 atoms, 70 k-points, cell with vacuum) to 4.2 min (36 atoms, 56 k-points, cell with vacuum) on 16 vCPUs, summing to 13 min.", "Together these used 10 vCPU-hours.", "These runs were for 4 cuts of its faces together."]}}